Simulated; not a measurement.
{"formula": "LaAlO3", "space_group": "Imma", "property": "lattice thermal conductivity", "of": {"temperature_K": 300}, "method": {"name": "the phonons' Boltzmann equation with three-phonon, four-phonon and isotope scattering, and wave-like tunnelling between branches, on forces from r²SCAN", "program": "The DFT code, phono3py 4.13 and FourPhonon 1.3, with our own scripts for the force constants", "known_error": "In our test of r²SCAN near 300 K on 44 crystals that are bonded in three dimensions, it lay typically 13% above single crystals' measured values and 50% above polycrystals', and one in ten was off by a factor of 2."}, "notes": ["The conductivity is a mean over directions, for the perfect lattice as it is at 0 K, whether or not that survives to this temperature.", "The force constants were fitted to the forces in 128 randomly displaced supercells, with Born charges found by perturbation theory with r²SCAN.", "The strongest bonds set the cubic forces' share, which says little of a loosely held atom.", "The carriers' medians are weighted by the heat that each mode carries, and that of the free path needn't be the product of the other two. These medians follow whichever modes still carry the heat, so more scattering can raise them.", "Branches are counted from the lowest at each wavevector.", "The phonons' mesh has 810 wavevectors, and a listed mode's share of the heat is that of all its equivalent wavevectors together. The modes nearest Γ also stand for the longer waves that the mesh misses, so their shares, and those of the lowest frequencies, depend on the mesh.", "Tunnelling between branches is in the conductivity, and is left out of the shares of the heat and of the medians.", "The crystal is taken as perfectly ordered, and any mixing of its elements on one kind of site, as in a solid solution, would usually lower the conductivity, and greatly if their masses differ widely.", "An element's sites are numbered in the order in which the structure lists them.", "Wavevectors q are in the reciprocal axes of the conventional cell. After ≡ comes the shortest equivalent one.", "The remaining notes are on the crystal's structure and ground state.", "The gap in r²SCAN is typically 20 to 30% too narrow, by our tests."], "caution": "Some of these results are doubtful; see the notes after them.", "structure": {"cell": {"a": 5.36, "b": 7.572, "c": 5.374}, "sites": [["La", "4e", 0, 0.25, 0.4993], ["Al", "4a", 0, 0, 0], ["O", "4e", 0, 0.25, 0.9641], ["O", "8g", 0.25, 0.0183, 0.25]], "relaxed_in": "r²SCAN", "starting_structure": "a calculated one from the Open Quantum Materials Database"}, "values": {"conductivity_W_per_m_K": 10, "conductivity_by_axis_W_per_m_K": {"a": 11, "b": 9.3, "c": 10}, "isotopically_pure_conductivity_W_per_m_K": 10, "conductivity_in_100_nm_grains_W_per_m_K": 8.6, "conductivity_by_axis_within_one_100_nm_grain_W_per_m_K": {"a": 9.2, "b": 8.1, "c": 8.6}, "frequency_below_which_heat_is_carried_in_100_nm_grains_cm-1": {"50%": 237, "90%": 476}, "percent_of_heat_by_the_lowest_three_branches_in_100_nm_grains": 27, "lattice_thermal_diffusivity_mm2_per_s": 3.6, "isochoric_heat_capacity_MJ_per_m3_K": 2.85, "heat_carriers": {"median_free_path_nm": 4.4, "median_speed_km_per_s": 3.7, "median_lifetime_ps": 1.1, "percent_of_heat_capacity_that_carries_half_the_heat": 10}, "frequency_below_which_heat_is_carried_cm-1": {"50%": 197, "90%": 466}, "percent_of_heat_by_frequency_cm-1": {"0 to 100": 34, "100 to 200": 16, "200 to 300": 17, "300 to 400": 12, "400 to 500": 14, "500 to 600": 5, "over 600": 1}, "percent_of_heat_by_branch": {"1": 12, "2": 15, "3": 9, "4": 4, "5": 2, "6": 2, "7 to 30": 56}, "modes_that_carry_the_most_heat": [{"branch": 2, "at": "q = (0, 0, 1/9)", "equivalent_wavevectors": 2, "frequency_cm-1": 34, "speed_km_per_s": 4.7, "lifetime_ps": 56, "percent_of_heat": 2.1}, {"branch": 3, "at": "q = (0, 0, 1/9)", "equivalent_wavevectors": 2, "frequency_cm-1": 51, "speed_km_per_s": 7.0, "lifetime_ps": 25, "percent_of_heat": 2.1}, {"branch": 3, "at": "q = (1/9, 0, 0)", "equivalent_wavevectors": 2, "frequency_cm-1": 53, "speed_km_per_s": 7.4, "lifetime_ps": 19, "percent_of_heat": 1.7}, {"branch": 2, "at": "q = (0, 1/5, 0)", "equivalent_wavevectors": 2, "frequency_cm-1": 42, "speed_km_per_s": 4.4, "lifetime_ps": 24, "percent_of_heat": 1.1}, {"branch": 2, "at": "q = (1/9, 1/5, 1/9)", "equivalent_wavevectors": 8, "frequency_cm-1": 59, "speed_km_per_s": 3.7, "lifetime_ps": 13, "percent_of_heat": 1.1}, {"branch": 2, "at": "q = (1/9, 1/5, 0)", "equivalent_wavevectors": 4, "frequency_cm-1": 48, "speed_km_per_s": 4.0, "lifetime_ps": 19, "percent_of_heat": 1.1}, {"branch": 2, "at": "q = (1/9, 0, 1/9)", "equivalent_wavevectors": 4, "frequency_cm-1": 46, "speed_km_per_s": 4.2, "lifetime_ps": 20, "percent_of_heat": 1.1}, {"branch": 1, "at": "q = (1/9, 1/5, 1/9)", "equivalent_wavevectors": 8, "frequency_cm-1": 50, "speed_km_per_s": 3.5, "lifetime_ps": 14, "percent_of_heat": 1.1}], "heat_capacity_weighted_anharmonic_linewidth_percent_of_frequency": 2.1, "cubic_forces_at_classical_thermal_displacements_percent_of_harmonic": 11, "four_phonon_percent_of_heat_carrying_phonons_scattering": 10, "tunnelling_percent_of_conductivity": 8}, "measured": ["The measured thermal conductivity of the lattice is 11.5 W/(m K), near room temperature, by the heated-bar method, on a single crystal, for the crystal whose published structure has space group R-3c (Stanimirovic et al., Journal of Materials Research, 2001).", "Defects scatter too, so a real sample's value tends to lie below a perfect crystal's.", "Measured on LaAlO3 (R-3c): thermal conductivity 0.32 W/(cm K) (single crystal, substrate at superconducting YBCO bolometer operating temperature).", "Measured on LaAlO3 (R-3c): thermal conductivity 9 W/(m K) (295 K)."], "ground_state": {"method": "r²SCAN", "program": "dft", "energy_above_hull_meV_per_atom": 0, "magnetic_order": "none"}, "notes_on_the_results": {"notes": ["The conductivity would be 13% higher without four-phonon scattering, and 3% lower in the relaxation-time approximation.", "Our own correction for the longest sound waves, which phono3py's mesh samples poorly, gives 7% of the conductivity.", "The grains' walls are taken to scatter every phonon. The conductivity in grains includes 0.78 W/(m K) of tunnelling, which was calculated again with the walls' scattering added to the modes' widths. The values by axis within one grain include tunnelling.", "Tunnelling isn't calculated again for the mean values without four-phonon scattering and with one isotope of each element, but is held at 0.77 W/(m K).", "By the fitted force constants, the lowest optical mode at Γ is 29 cm⁻¹, with 100% of its kinetic energy on O (100% on O2); and the lowest mode of the waves that double the cell, at the zone-boundary point q = (0, 0, 1) ≡ (0, 1, 0), is 79 cm⁻¹, moving the atoms mostly along a, with 69% of its kinetic energy on La and 31% on O (30% on O2). Under 40 cm⁻¹ the fit can be off by tens of cm⁻¹, and can hide a weak instability. A mode can be low because its atoms are heavy, so these shares needn't show which atom is held most loosely. But a separate calculation by frozen waves gave 16 cm⁻¹ for the lowest optical mode at Γ. So at least one of the two calculations is off there, and the conductivity may be too.", "In its harmonic spectrum, by frozen waves, a mode at Γ or on the zone's boundary is too soft, beside the calculation's noise, to be sure of its frequency or that it's real.", "The remaining notes are on the crystal's structure and ground state.", "The crystal's relaxation began in space group Pnma with 20 atoms in the primitive cell, and ended within 0.03 Å of the higher symmetry of space group Imma."]}, "run_times": {"this_property": ["Drawing of randomly displaced supercells: 1 s on 4 vCPUs (Intel Xeon).", "r²SCAN single point, 130 runs: from 11 s (30 atoms, 12 k-points) to 27 s (40 atoms, 12 k-points) on 4 vCPUs (AMD EPYC), summing to 40 min.", "r²SCAN single point, 2 runs (50 atoms, 12 k-points): 11 s each on 16 vCPUs (AMD EPYC).", "r²SCAN DFPT permittivity and Born charges with their ground state (10 atoms, 72 k-points, further k-points of its own for the field's response): 20 s on 4 vCPUs (AMD EPYC).", "phono3py and FourPhonon, phonon Boltzmann transport with three-phonon scattering and randomly sampled four-phonon processes, after a fit of force constants to given forces (10 atoms, 810 three-phonon q-points): 3.2 min on 16 vCPUs (AMD EPYC).", "Together these used 3.6 vCPU-hours."]}}